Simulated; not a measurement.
{"formula": "Pd5PtSn4", "space_group": "Immm", "property": "Mössbauer parameters", "of": {"nucleus": "119Sn"}, "method": {"name": "r²SCAN", "program": "dft", "known_error": "In our tests its isomer shifts missed 27 measured ones by 0.12 mm/s on average, and its splittings were typically a quarter off, and too large for tin(II)."}, "notes": ["The parameters are for atoms at rest. Velocities are for the γ ray of 23.87 keV. The splitting has the sign of eQVzz, for the excited level's tabulated quadrupole moment Q of −132 mb (Stone, IAEA, INDC(NDS)-0833, 2021). A site's number counts its element's sites in the structure's order.", "The isomer shift is against CaSnO₃ or SnO₂, from the density at the nucleus by a straight line that is fitted to the measured shifts of 27 sites. How well it ranks similar crystals hasn't been tested.", "Spin–orbit coupling is left out, which can move the gradients at and beside Pt and Sn. In our tests it moved some heavy elements' by next to nothing, and Bi's in Bi₂Se₃ by over half."], "structure": {"cell": {"a": 3.932, "b": 8.675, "c": 10.823}, "sites": [["Pd", "2a", 0, 0, 0], ["Pd", "8l", 0, 0.3001, 0.341], ["Pt", "2c", 0.5, 0.5, 0], ["Sn", "4g", 0, 0.298, 0], ["Sn", "4i", 0, 0, 0.2485]], "relaxed_in": "r²SCAN", "starting_structure": "a calculated one from the Alexandria database"}, "values": {"sites": {"Sn1": {"isomer_shift_mm_per_s": 1.79, "quadrupole_splitting_mm_per_s": -1.78, "Vzz_1e21_V_per_m2": 21.4, "asymmetry": 0.11, "Vzz_axis": "along c"}, "Sn2": {"isomer_shift_mm_per_s": 1.65, "quadrupole_splitting_mm_per_s": -0.95, "Vzz_1e21_V_per_m2": 11.1, "asymmetry": 0.44, "Vzz_axis": "along a"}}, "mean_isomer_shift_mm_per_s": 1.72}, "ground_state": {"method": "r²SCAN", "program": "dft", "energy_above_hull_meV_per_atom": 93, "magnetic_order": "none"}, "notes_on_the_results": {"notes": ["By Löwdin's projections, Sn1's valence shell holds 1.42 s and 2.61 p electrons, of which the p orbital along the axis of Vzz holds 0.74 electrons, and the two across it 0.94 each on average; Sn2's valence shell holds 1.41 s and 2.69 p electrons, of which the p orbital along the axis of Vzz holds 0.81 electrons, and the two across it 0.94 each on average. These counts move charge from anions to cations, so they compare only between sites with like neighbours, and to about 0.03 electron. In our tests an imbalance of under 0.2 electron followed the gradient poorly. In a few test crystals an s electron was worth about +3.6 mm/s of shift, and a p electron −0.4."]}, "run_times": {"this_property": ["r²SCAN single point with electric field gradients, 2 runs (10 atoms): 13 s (1,080 k-points) and 70 s (2,304 k-points) on 16 vCPUs.", "r²SCAN single point (10 atoms, 640 k-points): 12 s on 16 vCPUs (AMD EPYC).", "Together these used 25 vCPU-minutes."]}}